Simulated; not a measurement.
{"formula": "Pd7Se2", "space_group": "P2_1/c", "property": "plasma frequency and Fermi velocity", "method": {"name": "r²SCAN", "program": "The DFT code and BoltzTraP2 26.3.1", "known_error": "In our tests on 28 metals, its plasma frequencies missed the measured ones by 13% in the median and were mostly too high, most of all in the magnets Fe and FeSn, at 1.7 and 2.6 times the measured."}, "notes": ["BoltzTraP2 interpolated the bands from 1454 irreducible k-points. The sums over the Fermi surface are at 300 K, without spin–orbit coupling. The plasma frequency is Drude's, unscreened. All electrons are taken to have one mean free path λ, which isn't calculated. Correlations that make electrons heavier are left out."], "values": {"plasma_frequency_eV": 2.36, "rms_fermi_velocity_1e5_m_per_s": 2.68, "resistivity_times_mean_free_path_1e-16_ohm_m2": 25.5, "lowest_plasma_frequency_eV": 2.21, "highest_plasma_frequency_eV": 2.47, "resistivity_times_mean_free_path_along_best_axis_1e-16_ohm_m2": 23.9, "resistivity_times_mean_free_path_along_worst_axis_1e-16_ohm_m2": 28.7}, "structure": {"cell": {"a": 5.594, "b": 5.373, "c": 9.486, "beta": 93.62}, "sites": [["Pd", "2a", 0, 0, 0], ["Pd", "4e", 0.0707, 0.1548, 0.2925], ["Pd", "4e", 0.2955, 0.0816, 0.5738], ["Pd", "4e", 0.4697, 0.5985, 0.6498], ["Se", "4e", 0.2733, 0.728, 0.8787]], "relaxed_in": "r²SCAN", "starting_structure": "a measured one from the Crystallography Open Database"}, "ground_state": {"method": "r²SCAN", "program": "dft", "energy_above_hull_meV_per_atom": 17, "magnetic_order": "none"}, "notes_on_the_results": {"notes": ["The plasma frequency is 2.47 eV along b, 2.40 at 23° from the normal to the bc plane and 2.21 at 23° from c, with a root mean square of 2.36.", "The resistivity times λ is 23.9 × 10⁻¹⁶ Ω m² at 22° from the normal to the bc plane, 24.4 along b and 28.7 at 22° from c, with a harmonic mean of 25.5."]}, "run_times": {"this_property": ["r²SCAN single point with band energies, 9 runs (18 atoms, 150 k-points): from 17 s (bands at 84 k-points) to 54 s (bands at 485 k-points) on 16 vCPUs (AMD EPYC), summing to 6.1 min.", "BoltzTraP2, band interpolation and Boltzmann transport, 4 runs (18 atoms, 9 bands): from 2 s (84 irreducible k-points) to 14 s (1,454 irreducible k-points) on 4 vCPUs (AMD EPYC), summing to 24 s.", "Together these used 1.7 vCPU-hours."]}}